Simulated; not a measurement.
{"step": "Ir(MeCp)(cod)* + O* → Ir(MeCp)* + cyclo[CH(O)CH2CH2CHCHCH2CH2CH]*", "covered_by": "O*, 12 in the cell, or 7.4 a nm²", "abbreviations": {"MeCp": "methylcyclopentadienyl, C6H7", "cod": "1,5-cyclooctadiene, C8H12"}, "face": "Ir(111)", "about": "Part of a network of reactions for the thermal atomic layer deposition of Ir on itself. The slab was cut from the crystal at rev-vdW-DF2's lattice (a = 3.859 Å), and is 11.1 Å thick, with its lowest 67% of atoms held. In rev-vdW-DF2's tests of this slab with Cl, CO and an adatom, a finer k-mesh than the energies' moved an energy of adsorption by up to 0.02 eV (1.0%), a wider cell (where the site was the same) by 0.05 eV (2.3%), and more held layers by 0.06 eV (2.9%), where the percentages are of those energies' mean size.", "method": "Plane-wave PAW DFT in our DFT code. rev-vdW-DF2 made the structures and vibrations, from starts that learned potentials proposed, and r²SCAN+rVV10, optB88-vdW and RPBE are single points on those structures. optB88-vdW is close kin to rev-vdW-DF2, so their agreement shows little. RPBE has no dispersion, so it binds large fragments too weakly, to the slab and to each other. A star marks what is adsorbed. Energies are electronic, with no zero-point energy unless they say so. PET-MAD ran with D3 dispersion. The slab is Ir150, with its lowest 100 atoms held, in a cell of 1.61 nm² by 32.5 Å, with a dipole correction. Its k-mesh is 2×2 shifted for structures and 3×3 shifted for energies, which are extrapolated from a Gaussian smearing of 0.2 eV. Each energy had a search for lower electronic states. rev-vdW-DF2's also tested for a magnet, and the other methods have spin only where it found one. In a bond or a structure the slab's atoms are marked (s) and the layer's (l), and z is from the slab's highest atom under the layer alone. Atoms count as bonded within 1.22 times the sum of their covalent radii plus 0.1 Å, and hollows of different stacking aren't told apart. Wavenumbers are with the slab held still, so by the reduced mass the stretch of a bond to one of its atoms is too low, by up to about half where that atom is much the lighter. The layer is held still too, so the stretch of a heavy atom's bond to one of its light atoms can be several times too low. The layer's copies are spectators, and whatever the equation names is added to them. Every structure has that same count, which stay whole on the slab but are arranged anew, and its energy is taken against the layer alone, as its own search arranged it, which needn't be the lowest way. What is added can squeeze the spectators into the rest of a small cell, which can cost more than on a wide face at this coverage. Only a metal atom that is added, bare or in a complex, may bond to spectators, and not if one of its ligands is their like. Any other bond to one counts as another species, and so as another step. Whether such a layer would form, or last at a process's temperature, isn't tested here. Each reactant and product is at its lowest found, in a cell of its own with the whole layer. But Ir(MeCp)(cod)* was sought by landing the free molecule, so a lower form may lie behind a barrier. A path may pass through such a form, and the values still count from the given one.", "the_layer_alone_in_rev-vdW-DF2": {"copies_by_their_bonds": {"O to 3 Ir": 12}}, "search": "The learned potential PET-MAD began 64 scans, and refined the lowest. DFT tried 4 of its lowest paths, and a lower one may exist. Moves between sites, of the spectators too, are taken to be faster than the step.", "known_errors": ["Against 15 barriers of small molecules on Ru, Rh, Ir and NiAl, derived from measurements (three are those of functionals that match molecular beams, one of them RPBE), the mean absolute error was 0.41 eV (46% of the mean size) in rev-vdW-DF2, 0.50 (55%) in r²SCAN+rVV10, 0.35 (39%) in optB88-vdW and 0.16 (18%) in RPBE. On average rev-vdW-DF2 put the 7 from the gas 0.56 eV (77%) too low, the 5 splittings on the surface 0.29 eV (31%) too low and the 3 recombinations 0.28 eV (22%) too high. In rev-vdW-DF2, 29 differences between them of over 0.2 eV (0.87 on average) were 58% off, and 86% had the right sign. So rev-vdW-DF2 missed our pass mark (0.2 eV and 25%, with differences under 50% off and 85% right in sign). RPBE met it. Trends between faces are barely tested. No measured case had a halogen, a precursor or a large ligand, or was on Mo or a silicide.", "In all 26 whole reactions that were checked against tabulated enthalpies (of metal halides, carbonyls and RuO₄), all four methods put the way from the gaseous precursor to the film too far uphill, by a mean 1.6 to 1.9 eV a molecule (47% to 57% of the mean size). Their spread doesn't show this error, and how it's shared among the steps is unknown.", "That check is of clean faces. Among spectators only two values were checked, water's binding among O on Ru and CO's barrier to burning among O on Rh (with 0.44 of a layer, against the measured 0.5), and the mean absolute error was 0.18 eV (20% of the mean size) in rev-vdW-DF2, 0.33 (37%) in r²SCAN+rVV10, 0.18 (21%) in optB88-vdW and 0.27 (30%) in RPBE. These are too few for a pass.", "A lower arrangement may exist. A fragment that is no step's reactant has seldom had such a start.", "Of 161 random states and tops on covered faces, a search twice as long from another seed found one lower by over 0.1 eV for 29 (18%), by 1.12 eV at most, and only a higher one for 25. It found one for 1 of the 2 that had none.", "In 14 random cases with no spin in the narrower cells, VASP's r²SCAN+rVV10 gave the saddles' heights over their two ends within 0.008 eV of this program's on average (1.0% of their mean size), and 0.04 eV at worst."], "outcome": "The top is a saddle that was converged on DFT's forces, with a negative curvature along its mode. DFT relaxations from its two sides gave the structures before and after it. Those could stop at 0.05 eV/Å, so either may be a shelf and no true minimum. It's the highest point of a path of several stages, not all of which DFT followed. The reactants are still whole on both sides of this saddle, so it only changes how they're bound. ", "top_above_the_reactants_eV": {"covered": {"rev-vdW-DF2": 2.48, "r²SCAN+rVV10": 2.39, "optB88-vdW": 2.37, "RPBE": 2.47, "range": "0.11 eV, 5% of their mean size (0.11 eV without RPBE)"}}, "rates": {"about": "By transition-state theory, at kT/h over the highest in free energy of the top and the two sides, with no tunnelling, diffusion or count of equivalent paths. Where two fragments meet, a constant is per site, and is to be multiplied by both coverages. The adsorbate's atoms vibrate harmonically on a rigid slab, with imaginary modes and those under 50 cm⁻¹ raised to that, which understates the entropy of what is loosely bound. They leave out the layer's own vibrations and the entropy of its arrangements. The products apart have no energy here, so no rise to them is counted.", "°C": [200, 300, 400], "forward": {"rev-vdW-DF2_zero_point_change_to_the_top_eV": -0.04, "rev-vdW-DF2_prefactor_over_the_top_at_300_°C_per_s": "4.0e+13", "log10_rate_constant_per_s": {"rev-vdW-DF2": [-12.5, -7.9, -4.6], "r²SCAN+rVV10": [-11.6, -7.1, -4.0], "optB88-vdW": [-11.3, -6.9, -3.8], "RPBE": [-12.4, -7.8, -4.6], "range": [1.2, 1.0, 0.8], "range_without_RPBE": [1.2, 1.0, 0.8]}}}, "in_rev-vdW-DF2": {"apart": {"Ir(MeCp)(cod)*": "no bond to the slab", "O*": "O to 3 Ir"}, "along_the_path": {"before": {"eV_against_the_top_on_the_structures_mesh": -1.93, "parting_Ir1–C15_Å": 2.15, "forming_C15–O35_Å": 3.19, "bonded": "O to 3 Ir"}, "top": {"eV_against_the_top_on_the_structures_mesh": 0.0, "parting_Ir1–C15_Å": 2.13, "forming_C15–O35_Å": 3.1, "bonded": "O to 3 Ir"}, "after": {"eV_against_the_top_on_the_structures_mesh": -1.47, "parting_Ir1–C15_Å": 2.21, "forming_C15–O35_Å": 2.82, "bonded": "O to 2 Ir"}}, "at_the_top": {"bonds_to_the_slab_Å": {"O35–Ir(s)": [2.04, 2.08, 2.09]}, "own_bonds_Å": {"Ir1–C6": 2.25, "C2–C6": 1.49, "Ir1–C7": 2.14, "C6–C7": 1.43, "Ir1–C9": 2.17, "C7–C9": 1.46, "Ir1–C11": 2.23, "C9–C11": 1.42, "Ir1–C13": 2.17, "C6–C13": 1.44, "C11–C13": 1.45, "Ir1–C15": 2.13, "Ir1–C17": 2.19, "C15–C17": 1.42, "C17–C19": 1.52, "C19–C22": 1.54, "C22–C25": 1.5, "C25–C27": 1.35, "C27–C29": 1.5, "C15–C32": 1.51, "C29–C32": 1.54}, "bader_charge_e": 0.01, "bader_charges_e": {"Ir1": 0.53, "C2": 0.04, "C6": -0.04, "C7": -0.08, "C9": -0.07, "C11": -0.05, "C13": -0.07, "C15": -0.18, "C17": -0.12, "C19": 0.06, "C22": 0.05, "C25": -0.04, "C27": -0.04, "C29": 0.06, "C32": 0.05, "O35": -0.8}, "work_function_eV": {"the_layer_alone": 6.26, "with_it": 4.28}, "moment_of_the_cell_μB": 0.75, "wavenumbers_cm-1": "113i 23 27 37 44 57 62 67 73 105 135 144 152 163 189 258 274 298 305 325 346 364 377 386 396 418 455 468 486 530 559 603 630 662 704 731 756 788 801 807 837 849 859 869 882 907 917 925 960 962 969 983 991 998 1011 1023 1052 1060 1083 1150 1173 1178 1196 1210 1212 1221 1253 1290 1311 1314 1323 1332 1341 1347 1360 1373 1388 1404 1419 1424 1434 1436 1438 1463 1465 1632 2864 2899 2907 2929 2943 2946 2953 2958 2974 2985 2997 3010 3020 3034 3043 3122 3127 3149 3161", "to_the_nearest_spectators_Å": ["H33–O(l) 2.43", "H3–O(l) 2.45", "O35–O(l) 2.74"], "structure_Å": "Ir1 0.00 0.00 4.13; C2 3.30 0.22 4.61; H3 3.43 0.60 3.59; H4 3.26 1.07 5.31; H5 4.20 -0.38 4.85; C6 2.08 -0.62 4.71; C7 1.15 -0.70 5.80; H8 1.22 -0.14 6.73; C9 0.13 -1.70 5.48; H10 -0.68 -2.00 6.13; C11 0.39 -2.19 4.17; H12 -0.20 -2.90 3.60; C13 1.53 -1.46 3.67; H14 1.95 -1.56 2.67; C15 -1.24 1.56 3.36; H16 -0.67 1.66 2.41; C17 -2.04 0.39 3.43; H18 -2.06 -0.21 2.51; C19 -3.29 0.19 4.27; H20 -3.93 1.07 4.14; H21 -3.85 -0.65 3.84; C22 -3.08 -0.12 5.77; H23 -2.87 -1.19 5.87; H24 -4.05 0.03 6.29; C25 -2.01 0.63 6.52; H26 -1.50 0.05 7.30; C27 -1.62 1.91 6.37; H28 -0.80 2.27 7.00; C29 -2.17 2.88 5.38; H30 -2.13 3.90 5.80; H31 -3.23 2.67 5.17; C32 -1.38 2.89 4.05; H33 -1.88 3.58 3.34; H34 -0.38 3.32 4.22; O35 0.42 0.02 1.24; Ir(s) 0.54 -1.61 -0.05; Ir(s) -0.90 0.80 -0.10; Ir(s) 1.89 0.82 -0.02; O(l) -2.31 4.74 1.25; O(l) 3.35 0.03 1.21; O(l) -0.85 -2.40 1.22"}}, "notes": ["Ir(MeCp)(cod)* is bound differently on the clean face (C to 1 Ir), so the two faces' values are of unlike states.", "Some of the clean face's values are from a cell of another width.", "The clean face's top is no saddle."], "doubts": ["Some of these results are doubtful; see the notes after them."], "notes_on_the_results": {"doubts": ["Ir(MeCp)(cod)* has no bond to the surface, but a Bader charge of +0.51 e in rev-vdW-DF2. The energy of such a transfer of charge depends on the cell's area, and these functionals tend to overstate it."]}, "run_times": ["a search for a fragment's layers with the learned potential PET-MAD (179 atoms): 2,130 s on 16 vCPUs (AMD EPYC).", "anneals by molecular dynamics, and relaxations with a learned potential, and not DFT (162 atoms): 146 s on one shared H100.", "relaxations with a learned potential, and not DFT (162 atoms): 1 s on one shared H100.", "rev-vdW-DF2 relaxation of a slab in our DFT code, 4 runs (162 atoms): 179 to 242 s each on 16 vCPUs (AMD EPYC).", "a run of our DFT code that needed more memory, 3 runs (162 to 197 atoms): 199 to 4,564 s each on 16 vCPUs (AMD EPYC, Intel Xeon).", "rev-vdW-DF2 single point on a slab in our DFT code, with a search for lower electronic states, 3 runs (162 to 197 atoms): 723 to 1,757 s each on 32 vCPUs (AMD EPYC, Intel Xeon).", "a search for a fragment's poses with the learned potential PET-MAD (184 atoms): 1,918 s on 16 vCPUs (AMD EPYC).", "a search for a step's saddles with the learned potential PET-MAD, 2 runs (185 to 197 atoms): 10,890 to 15,173 s each on 16 vCPUs (AMD EPYC, Intel Xeon).", "a search for a fragment's poses among spectators with the learned potential PET-MAD (196 atoms): 1,057 s on 16 vCPUs (AMD EPYC).", "rev-vdW-DF2 search for a saddle and its ends in our DFT code, with the learned potential PET-MAD choosing the steps (197 atoms): 31,653 s on 32 vCPUs (Intel Xeon).", "r²SCAN+rVV10 single point on a slab in our DFT code, with a search for lower electronic states (162 atoms): 968 s on 16 vCPUs (AMD EPYC).", "optB88-vdW single point on a slab in our DFT code, with a search for lower electronic states (162 atoms): 267 s on 16 vCPUs (AMD EPYC).", "RPBE single point on a slab in our DFT code, with a search for lower electronic states (162 atoms): 201 s on 16 vCPUs (AMD EPYC).", "rev-vdW-DF2 single point on a slab in our DFT code, with a search for lower electronic states (162 atoms): 91 s on 16 vCPUs (AMD EPYC).", "r²SCAN+rVV10 single point on a slab in our DFT code, with a search for lower electronic states (197 atoms): 1,288 s on 32 vCPUs (AMD EPYC).", "optB88-vdW single point on a slab in our DFT code, with a search for lower electronic states (197 atoms): 1,770 s on 32 vCPUs (AMD EPYC).", "RPBE single point on a slab in our DFT code, with a search for lower electronic states (197 atoms): 1,090 s on 32 vCPUs (Intel Xeon).", "rev-vdW-DF2 force constants of an adsorbate by finite differences in our DFT code, 6 runs (197 atoms): 5,399 to 12,952 s each on 16 vCPUs (AMD EPYC, Intel Xeon)."]}